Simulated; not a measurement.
{"formula": "SrHfP2", "space_group": "R-3m", "property": "band gap", "method": {"name": "HSE06, without phonons or spin–orbit coupling, but for the values that name the coupling", "program": "dft", "known_error": "In our tests HSE06 closed several narrow gaps, of up to 0.3 eV, and an optical one of 0.75 eV. A zero can also be false where the real crystal has a lower symmetry."}, "structure": {"cell": {"a": 3.909, "c": 20.612}, "sites": [["Sr", "3a", 0, 0, 0], ["Hf", "3b", 0, 0, 0.5], ["P", "6c", 0, 0, 0.236]], "relaxed_in": "r²SCAN", "starting_structure": "a calculated one, made by putting other elements into a structure from the Materials Project or the Crystallography Open Database and relaxing it with the learned potential PET-OMat"}, "values": {"band_gap_eV": 0.0, "band_gap_with_spin_orbit_eV": 0.0}, "ground_state": {"method": "r²SCAN", "program": "dft", "energy_above_hull_meV_per_atom": 0, "band_gap_eV": 0.0, "band_gap_with_spin_orbit_eV": 0.0, "magnetic_order": "none"}, "notes_on_the_results": {"notes": ["The valence and conduction bands overlap, by at least 0.43 eV.", "When HSE06 is made self-consistent with spin–orbit coupling, any gap is still under 0.05 eV."]}, "run_times": {"this_property": ["HSE06 single point with band energies (4 atoms, 196 k-points, bands at 1 k-point): 35 s on 16 vCPUs (AMD EPYC).", "HSE06+SOC single point with band energies (4 atoms, 196 k-points, bands at 1 k-point): 65 s on 16 vCPUs (AMD EPYC).", "Together these used 27 vCPU-minutes."]}}